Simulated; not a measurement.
{"formula": "K3LaCe2Se6", "space_group": "C2/m", "property": "refractive index and optical absorption", "method": {"name": "r²SCAN+rVV10 by independent particles, moved to HSE06's gap, without excitons, local fields, phonons or spin–orbit coupling", "program": "dft", "known_error": "We have no test on magnets, and in our tests on 54 other crystals with direct gaps over 1.2 eV, it missed the refractive index measured below the gap by 3% on average."}, "notes": ["Spin–orbit coupling, which is left out, splits a partly filled f shell, and may change the gap and this spectrum markedly.", "The onsets share the error of HSE06's gap. We have no test on such magnets, and in our tests on 44 magnetic insulators of 3d metals HSE06 missed the measured gap by 0.7 eV on average.", "Coordinates of k are in the reciprocal axes of the conventional cell.", "The remaining notes are on the crystal's structure and ground state.", "r²SCAN leaves the 4f electron of trivalent Ce at the Fermi level, which can make an insulator a metal. A partly filled 4f shell has several states in r²SCAN, and a calculation can end in one that is up to 0.1 eV per atom above the lowest.", "r²SCAN+rVV10 can choose the wrong magnetic order, or give one to a crystal that really has none."], "caution": "Some of these results are doubtful; see the notes after them.", "structure": {"cell": {"a": 7.592, "b": 13.15, "c": 7.953, "beta": 108.56}, "sites": [["K", "2a", 0, 0, 0], ["K", "4g", 0, 0.3335, 0], ["La", "2d", 0, 0.5, 0.5], ["Ce", "4h", 0, 0.1666, 0.5], ["Se", "4i", 0.2357, 0, 0.7145], ["Se", "8j", 0.2394, 0.332, 0.7144]], "relaxed_in": "r²SCAN+rVV10", "starting_structure": "a calculated one from the Alexandria database"}, "values": {"refractive_index_at_long_wavelengths": 2.06, "electronic_permittivity": 4.26, "refractive_index_at_589_nm": 2.13, "refractive_index_at_589_nm_by_polarisation": {"perpendicular to the ab plane": 2.05, "along a": 2.17, "along b": 2.17}, "birefringence_at_long_wavelengths": 0.104, "birefringence_at_589_nm": 0.121, "abbe_number": 23, "onset_of_direct_absorption_at_1_per_μm_eV": 3.21, "onset_above_band_gap_eV": 0.2, "onset_of_direct_absorption_at_10_per_μm_eV": 5.09, "direct_absorption_at_589_nm_per_μm": 0, "efficiency_of_an_ideal_solar_cell_0.5_μm_thick_by_direct_absorption_percent": 1.6}, "ground_state": {"method": "r²SCAN+rVV10", "program": "dft", "energy_above_hull_meV_per_atom": 0, "magnetic_order": "antiferromagnetic", "kind_of_order_is_decided_in_this_method": false}, "notes_on_the_results": {"notes": ["Every transition is moved up by 2.15 eV, which makes the least direct gap 3.21 eV, as in HSE06. The band gap in HSE06 is 3.01 eV, and without phonons nothing is absorbed between the two.", "The transition across r²SCAN+rVV10's least direct gap, at the zone-boundary point k = (0, 1, 0.5), is forbidden or nearly so: its Kane energy 2|p|²/m is under 0.01 eV. The first transition at that point whose mean Kane energy is 1 eV or more lies 2.47 eV higher.", "Some polarisation reaches 1 per μm at 3.21 eV, but from 3.31 to 3.52 eV none does, and only at 3.87 eV do they all. The first polarisation lies along a and the last at 31° from c, 76° apart. In between, the strongest absorption falls back to 0.49 per μm, at 3.36 eV.", "Up to 10 eV, the mean ε₂, smoothed by 0.1 eV, has peaks of 6.6 at 5.8 eV, 8.3 at 8.6 eV and 7.3 at 9.3 eV.", "Sunlight (AM1.5G) offers 1.8 mA/cm² above the band gap of 3.01 eV, of which a film 500 nm thick on a mirror, with no reflection at its front, absorbs 0.6 by direct transitions. With only the radiative loss of a perfect absorber with that gap, a film's efficiency would be 1.6%. That is as uncertain as the absorption near the edge.", "The shift exceeds the gap that it corrects, so the strength of the absorption near the edge is uncertain. Where that absorption is strong, the index is uncertain too, even at long wavelengths. In a magnet one shift for all transitions is crude, and those within an ion's own shell, which colour many such crystals, are missing. r²SCAN+rVV10 misplaces the f levels of La and Ce, so the transitions from or to them are unreliable.", "A weaker band lies below the main absorption, and the onset at 1 per μm may be either's.", "The remaining notes are on the crystal's structure and ground state.", "The magnetic order is undecided, since the lowest states are too close to rank with confidence.", "The gap depends on the order: in r²SCAN+rVV10 and on the same k-points, another state, with a net moment of 2.0 μB per formula unit, has a gap that is 0.11 eV narrower.", "Beside the open 4f shell of trivalent Ce, the gap in r²SCAN+rVV10 usually opens at the 4f levels, and one of this size was typically a third of HSE06's in our tests."]}, "run_times": {"this_property": ["HSE06 single point with band energies, with its SCF unconverged (12 atoms, 3×3×3 k-mesh, bands at 7 k-points, spin-polarised): 1.7 min on 16 vCPUs (Intel Xeon).", "HSE06 single point with band energies (12 atoms, 3×3×3 k-mesh, bands at 7 k-points, spin-polarised): 5.9 min on 16 vCPUs (AMD EPYC).", "r²SCAN+rVV10 single point with independent-particle optics, 2 runs (12 atoms, 108 k-points, spin-polarised): 2.7 min (1 k-point for the optics, 56 empty bands) and 13 min (102 empty bands, k·p interpolation between the k-points) on 16 vCPUs.", "Together these used 6.3 vCPU-hours."]}}